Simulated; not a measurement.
{"formula": "Fr2PaCl6", "space_group": "P-3m1", "property": "Bader charges", "method": {"name": "r²SCAN+rVV10, with Bader's analysis of the density", "program": "our DFT code", "known_error": "In our tests on over 100 crystals, our DFT code's and VASP's mean charges of an element differed by 0.01 e in the median, and by about 0.3 e at most, in perchlorates, where our DFT code's match a calculation with all the electrons."}, "notes": ["A Bader charge is not an oxidation state: in a salt it's usually smaller, and in an alloy it also counts how the atoms share the space.", "Our own script averages the atoms' charges, and gives any maximum of the density on a bond between two like atoms of a non-metal or metalloid to those atoms.", "The values leave out spin–orbit coupling.", "The remaining notes are on the crystal's structure and ground state.", "Nearly all the compounds of Fr from which the hull is built are copies of like elements' compounds, so a missing competing phase is likelier than usual.", "Few compounds of Pa have been made, so a missing competing phase is likelier than usual.", "A partly filled 5f shell has several states in r²SCAN, and a calculation can end in one that is up to 0.1 eV per atom above the lowest, with another gap and another ranking of the magnetic orders.", "r²SCAN puts the filled 5f levels of protactinium too high and the empty ones too low, so the real gap may be much wider than r²SCAN's, as it was by 1.5 to 2 eV in our tests of three dioxides.", "With spin–orbit coupling a gap in r²SCAN+rVV10 is usually too narrow, so it needn't be nearer the real one than the gap without.", "r²SCAN+rVV10 can choose the wrong magnetic order, or give one to a crystal that really has none."], "caution": "The crystal's structure or ground state is in some doubt; see the notes after the results.", "structure": {"cell": {"a": 7.545, "c": 6.057}, "sites": [["Fr", "2d", "1/3", "2/3", 0.2651], ["Pa", "1a", 0, 0, 0], ["Cl", "6i", 0.1685, 0.8315, 0.7577]], "relaxed_in": "r²SCAN+rVV10", "starting_structure": "a guess, made by putting other elements into another crystal's structure, with its cell estimated from like compounds, by learned potentials and a fit to DFT's volumes"}, "values": {"mean_charges_e": {"Fr": 0.89, "Pa": 2.48, "Cl": -0.71}, "mean_basin_volumes_Å3": {"Fr": 41.3, "Pa": 19.4, "Cl": 32.8}}, "ground_state": {"method": "r²SCAN+rVV10", "program": "our DFT code", "energy_above_hull_meV_per_atom": 0, "magnetic_order": "ferromagnetic", "kind_of_order_is_decided_in_this_method": false}, "notes_on_the_results": {"notes": ["The remaining notes are on the crystal's structure and ground state.", "The ground state's moments on protactinium are the spins alone, without the orbital moments that spin–orbit coupling brings. The real moments on protactinium, and their order, may be quite different, or they may vanish.", "The magnetic order is undecided, since the lowest states are too close to rank with confidence."]}, "run_times": {"this_property": ["Our DFT code, r²SCAN+rVV10 single point with Bader charges (9 atoms, 180 k-points, spin-polarised): 29 s on 16 vCPUs (Intel Xeon)."]}}